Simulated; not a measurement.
{"formula": "HfRhCuIn", "space_group": "F-43m", "property": "Bader charges", "method": {"name": "r²SCAN, with Bader's analysis of the density", "program": "our DFT code", "known_error": "In our tests on over 100 crystals, our DFT code's and VASP's mean charges of an element differed by 0.01 e in the median, and by about 0.3 e at most, in perchlorates, where our DFT code's match a calculation with all the electrons."}, "notes": ["A Bader charge is not an oxidation state: in a salt it's usually smaller, and in an alloy it also counts how the atoms share the space.", "Our own script averages the atoms' charges, and gives any maximum of the density on a bond between two like atoms of a non-metal or metalloid to those atoms.", "Electrons between the atoms, as in an electride, count as an atom's unless the density has a maximum there.", "The values leave out spin–orbit coupling."], "values": {"mean_charges_e": {"Hf": 1.63, "Rh": -1.39, "Cu": -0.45, "In": 0.21}, "mean_basin_volumes_Å3": {"Hf": 13.6, "Rh": 20.6, "Cu": 14.7, "In": 17.1}}, "structure": {"cell": {"a": 6.415}, "sites": [["Hf", "4a", 0, 0, 0], ["Rh", "4c", 0.25, 0.25, 0.25], ["Cu", "4d", 0.75, 0.75, 0.75], ["In", "4b", 0.5, 0.5, 0.5]], "relaxed_in": "r²SCAN", "starting_structure": "a calculated one from the Open Quantum Materials Database"}, "ground_state": {"method": "r²SCAN", "program": "our DFT code", "energy_above_hull_meV_per_atom": 47, "magnetic_order": "none"}, "run_times": {"this_property": ["Our DFT code, r²SCAN single point with Bader charges (4 atoms, 15×15×15 k-mesh): 18 s on 4 vCPUs (AMD EPYC)."]}}